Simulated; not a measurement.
{"film": "amorphous In–Ga–Zn oxide (In:Ga:Zn = 1:1:2)", "defect": "one added H", "method": "Plane-wave PAW DFT in VASP 6.6.1, with the potentials In_d, Ga_d_GW, Zn, O and H, at 450 eV, in a periodic amorphous cell of about 72 metal atoms, made self-consistent at the one k-point (¼, ¼, ¼). Each run begins with a rough one in PBEsol, which in a charged cell gives a BRMIX warning, as it starts from neutral atoms. Every run is a single point at a structure that r²SCAN relaxed in our DFT code, in a cell that a learned potential had quenched. A defect's structure is a minimum from a search about one site. It needn't be the lowest there, nor its charge the stable one. The cell has one defect for about 100 O, and a uniform background cancels any charge. Its O are matched to the perfect film's by the least movement, which also names any vacant site, and a distance from the defect is from the nearest of that site and its H. r²SCAN and LAK are meta-GGAs, and HSE06 is a screened hybrid. A shift is a core electron's binding energy, as XPS sees it, less its element's mean in the perfect cell. An initial-state shift has no hole, and is that of the depth of r²SCAN's 1s level, for the metals too. A shift with the hole comes from the cost in total energy of taking an electron from one atom's O 1s, In 3d, Ga 2p or Zn 2p shell and out of the cell, while the valence electrons relax, without spin, and the atoms and the other core electrons are held. That cost less the 1s level's depth is set against its mean over eight O, or two atoms of that metal, drawn at random from the perfect cell, and the difference is added to the initial-state shift. A defect's cell is aligned with the perfect one on the levels of the half of the atoms that lie furthest from the defect. The atoms described are any hydroxyl's O, the nearest metal to any H on metal and, where electrons are trapped, the nearby metal or pair of metals whose spheres gain most s electrons in r²SCAN. Beside an H, those must also match the metals that hold the electrons in our DFT code. If that leaves no O or no metal, the most changed one is added, which is that within 4 Å whose 1s level the defect moves most, up or down. In, Ga and Zn count as bonded to O within 2.65, 2.35 and 2.5 Å, and to H within 2.45, 2.2 and 2.25, and H to O within 1.3.", "film's_making": "The film is modelled by 8 cubic, periodic and stoichiometric cells of 162 atoms, with no surface and no hydrogen of their own. A learned potential cooled each from a melt, at 30 K/ps from 1,900 to 700 K, at no pressure. Most compositions were cooled more slowly, but those like this one then tend to crystallise. r²SCAN relaxed the cells to zero pressure, though a cube keeps a shear stress of about 1 GPa, and aged them: it put a vacancy (neutral, and +2) or a proton at each O, or a hydride beside each metal atom, relaxed, undid that and relaxed again, and kept any form that was over 0.04 eV lower with no O–O or metal–metal bond. A wider search can still find lower ones. A sputtered or ALD film isn't made so, and its structure may differ.", "known_errors": "An initial-state shift can have the wrong sign beside a defect: in our first 450 or so defects, r²SCAN's hole added 0.4 to 1.0 eV at a hydroxyl, and took 0.3 to 1.0 eV from a metal with trapped electrons, 0.2 ± 0.1 from a hydride's metal and 0.1 ± 0.2 from an O beside a vacancy. Beside a charged defect that was alone, with no free carriers, the shifts would be roughly 0.2 eV higher for each positive charge and lower for each negative one, which can be 100% of them, and that isn't added. The few drawn atoms leave the zero of the shifts with a hole unsure by about 0.04 eV, or 8% of a shift of 0.5 eV. In five defects' cells, a cutoff of 600 eV or four k-points moved r²SCAN's shifts by at most 0.01 eV, or 2% of their mean size. Between gases, such shifts were within about 5% of those of PySCF with all electrons, though each metal had only two or three gases. No larger cell was tried, and no second code has repeated a film.", "lab_check": "Against hydroxyls' measured O 1s shifts in eight crystalline hydroxides and oxyhydroxides, r²SCAN's were 14% (0.16 eV) off on average, mostly too small, which passes our bar of 25%. LAK's and HSE06's were 12% off. In amorphous InGaZnO₄, ZnGa₂O₄ and ZnAl₂O₄, seven separations of O 1s from a metal's line, less the same in that metal's own oxide, were 92% (0.23 eV) off in r²SCAN, which misses that bar, though the sources themselves scatter by 0.1 to 0.3 eV. The shifts of metal–metal bonds in GaSe and InSe had the right sign and were 33% too small, but are too few for a test. No shift at a vacancy or a hydride was checked.", "series": "XPS shifts: added H atoms in amorphous In–Ga–Zn oxide (In:Ga:Zn = 1:1:2)", "cell": {"name": "cell 7, site 125", "atoms_with_no_defect": "In18 Ga18 Zn36 O90", "side_Å": 12.91, "film's_density_g/cm³": 5.67}, "charge": "+1", "hydrogen_is": "a hydroxyl", "atoms_within_4_Å_of_the_defect_or_described_below,_by_their_numbers_in_this_cell,_xyz_in_Å": "H 162: 0.00 0.00 0.00; O 120: -0.04 0.26 0.98; O 135: -0.34 -0.57 -1.46; Ga 29: 1.29 1.26 1.78; O 109: -2.17 -1.16 0.99; In 2: -0.22 -1.67 2.07; Zn 37: -2.12 0.81 1.46; Zn 68: -2.24 -1.14 -1.02; Zn 45: -0.27 0.78 -2.78; Ga 25: 0.28 -2.25 -2.06; O 97: 2.52 1.77 0.59; O 125: 1.82 -1.86 1.77; O 92: -2.16 2.46 0.45; O 156: 0.24 2.53 -2.23; O 138: -1.46 -2.92 -1.43; O 105: 0.38 2.88 2.17; In 3: 1.61 3.24 -0.66; O 74: 1.34 -3.28 -1.01; O 134: 1.10 0.61 3.51", "atoms": [{"line": "O 1s of atom 120", "is": "a hydroxyl's O", "neighbours_(and_how_many_O_each_metal_has)": "Ga at 1.85 Å (4 O), Zn at 2.20 Å (4 O), In at 2.22 Å (5 O); H at 1.015 Å", "from_the_defect_Å": 1.01, "in_the_perfect_film": "Ga at 1.79 Å (4 O), Zn at 2.05 Å (4 O), In at 2.15 Å (5 O), Zn at 2.39 Å (4 O)", "moved_from_there_Å": 0.11, "initial-state_shift_in_r²SCAN_eV": 0.9, "of_which_the_change_from_the_perfect_film_eV": 1.37, "shift_with_the_hole_eV": {"r²SCAN": 1.49, "LAK": 1.58, "HSE06": 1.53}}, {"line": "Ga 2p of atom 29", "is": "the most changed metal within 4 Å", "neighbours": "O at 1.79, 1.85, 1.86 and 1.90 Å; nearest metal In at 2.99 Å", "from_the_defect_Å": 2.53, "in_the_perfect_film": "O at 1.79, 1.80, 1.89 and 1.92 Å; nearest metal In at 3.01 Å", "moved_from_there_Å": 0.15, "initial-state_shift_in_r²SCAN_eV": 0.41, "of_which_the_change_from_the_perfect_film_eV": 0.41, "shift_with_the_hole_eV": {"r²SCAN": 0.41, "LAK": 0.41, "HSE06": 0.44}}], "other_atoms_within_4_Å": {"columns": "the atom (and its neighbours), its distance from the defect in Å, its initial-state shift in r²SCAN, and the change in that from the perfect film, in eV", "rows": ["O 135 (GaZn2) 1.60 0.10 0.25", "O 109 (InZn3) 2.66 0.45 0.56", "In 2 (5 O) 2.66 0.42 0.33", "Zn 37 (4 O) 2.70 0.34 0.35", "Zn 68 (4 O) 2.72 0.55 0.26", "Zn 45 (4 O) 2.90 -0.07 0.09", "Ga 25 (4 O) 3.06 0.02 0.04", "O 97 (InGaZn) 3.14 0.21 0.12", "O 125 (InZn2) 3.14 -0.52 0.09", "O 92 (In2Zn2) 3.30 -0.12 0.06", "O 156 (In2Zn2) 3.38 0.09 0.05", "O 138 (GaZn3, was Zn3) 3.56 0.36 1.09", "O 105 (In3Ga) 3.63 0.20 0.06", "In 3 (5 O) 3.67 0.12 0.01", "O 74 (Ga2Zn, was Ga2) 3.68 -0.29 0.15", "O 134 (InGa2) 3.73 0.59 0.14"]}, "initial-state_shifts_in_r²SCAN_of_the_cell's_89_O_other_than_a_hydroxyl's": {"mean_change_from_the_perfect_film_of_the_10_within_4_Å_eV": 0.26, "greatest_eV": {"here": 0.85, "at_the_same_sites_in_the_perfect_film": 0.88}, "number_over_+0.8_eV": {"here": 1, "at_the_same_sites_in_the_perfect_film": 2}}, "rough_addition_to_the_shifts_beside_the_defect_if_it_were_alone,_with_no_background_or_free_carriers,_as_a_point_charge_in_the_film's_calculated_static_permittivity_eV": 0.23, "mean_seconds_for_one_hole_on_16_vCPUs,_with_the_last_two_starting_from_r²SCAN's_orbitals": {"the start in PBEsol": 232, "r²SCAN": 411, "LAK": 450, "HSE06": 2502}, "run_times": ["r²SCAN ground state, with core levels and field gradients, in VASP, 2 runs (162 to 163 atoms): 710 to 744 s each on 16 vCPUs (AMD EPYC).", "single points with a core hole in r²SCAN, then LAK, then HSE06, in VASP, 2 runs (163 atoms): 2,814 to 4,382 s each on 16 vCPUs (Intel Xeon).", "LAK ground state, with core levels and field gradients, in VASP (163 atoms): 928 s on 16 vCPUs (AMD EPYC).", "HSE06 ground state, with core levels and field gradients, in VASP (163 atoms): 5,292 s on 16 vCPUs (AMD EPYC)."]}